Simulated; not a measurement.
{"formula": "RbKTe2", "space_group": "P-62m", "property": "electric field gradients and quadrupole couplings", "method": {"name": "r²SCAN+rVV10", "program": "dft", "known_error": "In our tests on 74 crystals, 83 quadrupole couplings of various elements lay typically 10% from the measured ones, and within 25% four times in five, though small ones can be far off."}, "notes": ["The gradients are for atoms at rest. Vzz is the tensor's principal value of largest size. A coupling is the size of eQVzz/h, for the isotope's tabulated quadrupole moment Q (Stone, IAEA, INDC(NDS)-0833, 2021). A site's number counts its element's sites in the structure's order.", "Spin–orbit coupling is left out, which can move the gradients at and beside Te. In our tests it moved some heavy elements' by next to nothing, and Bi's in Bi₂Se₃ by over half.", "The remaining notes are on the crystal's structure and ground state.", "Without spin–orbit coupling, a narrow gap in r²SCAN+rVV10 of a compound of Sb, Te, Hg or Tl can be too wide as well as too narrow.", "With spin–orbit coupling a gap in r²SCAN+rVV10 is usually too narrow, so it needn't be nearer the real one than the gap without."], "caution": "The crystal's structure or ground state is in some doubt; see the notes after the results.", "structure": {"cell": {"a": 9.736, "c": 6.492}, "sites": [["Rb", "3f", 0.3194, 0, 0], ["K", "3g", 0.655, 0, 0.5], ["Te", "2e", 0, 0, 0.2859], ["Te", "4h", "1/3", "2/3", 0.2178]], "relaxed_in": "r²SCAN+rVV10", "starting_structure": "a calculated one from the Open Quantum Materials Database"}, "values": {"sites": {"Rb": {"Vzz_1e21_V_per_m2": 0.32, "asymmetry": 0.71, "isotope": "87Rb", "quadrupole_coupling_size_MHz": 1.02, "highest_NQR_line_MHz": 0.551}, "K": {"Vzz_1e21_V_per_m2": -0.028, "asymmetry": 0.79, "Vzz_axis": "at right angles to c", "isotope": "39K", "quadrupole_coupling_size_MHz": 0.041, "highest_NQR_line_MHz": 0.022}, "Te1": {"Vzz_1e21_V_per_m2": 85.7, "asymmetry": 0.0}, "Te2": {"Vzz_1e21_V_per_m2": 87.9, "asymmetry": 0.0}}}, "ground_state": {"method": "r²SCAN+rVV10", "program": "dft", "energy_above_hull_meV_per_atom": 37, "magnetic_order": "none"}, "notes_on_the_results": {"notes": ["The remaining notes are on the crystal's structure and ground state.", "Another structure of this formula, one from OQMD in space group P-62m too but with its atoms arranged differently, lies 9 meV per atom below the crystal."]}, "run_times": {"this_property": ["r²SCAN+rVV10 single point with electric field gradients (12 atoms, 96 k-points): 33 s on 4 vCPUs (Intel Xeon)."]}}